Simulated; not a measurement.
{"formula": "CrPt6Ag", "space_group": "P4/mmm", "property": "electric field gradients and quadrupole couplings", "method": {"name": "r²SCAN", "program": "dft", "known_error": "In our tests on 74 crystals, none a known magnet or with a U, 83 quadrupole couplings lay typically 10% from the measured ones, but small ones can be far off, and in four salts with nearly degenerate d orbitals Fe's Mössbauer splittings were mostly 1.6 to 3 times too large."}, "notes": ["Spin–orbit coupling is left out, which can move the gradients at and beside Pt. In our tests it moved some heavy elements' by next to nothing, and Bi's in Bi₂Se₃ by over half.", "The gradients are those of the magnetic state, whose order, uneven filling of the orbitals or slight distortion can give a site a gradient or an asymmetry that the structure's symmetry forbids.", "The remaining notes are on the crystal's structure and ground state.", "r²SCAN puts the magnetic metals Cr, Fe and Co too low in energy beside many of their compounds, so one that has been made can seem unstable, most of all where that element is among its competing phases.", "r²SCAN can give a metal moments that are too large, or that the real one lacks, and can choose the wrong order."], "caution": "Some of these results are doubtful; see the notes after them.", "structure": {"cell": {"a": 3.934, "c": 7.855}, "sites": [["Cr", "1a", 0, 0, 0], ["Pt", "1c", 0.5, 0.5, 0], ["Pt", "1d", 0.5, 0.5, 0.5], ["Pt", "4i", 0, 0.5, 0.2405], ["Ag", "1b", 0, 0, 0.5]], "relaxed_in": "r²SCAN", "starting_structure": "a calculated one from the Alexandria database"}, "values": {"sites": null}, "ground_state": {"method": "r²SCAN", "program": "dft", "energy_above_hull_meV_per_atom": 22, "magnetic_order": "antiferromagnetic"}, "notes_on_the_results": {"notes": ["The gradients are for atoms at rest. Vzz is the tensor's principal value of largest size, in 10²¹ V/m², and η its asymmetry. A site's number counts its element's sites in the structure's order. None is given as a value, since a gradient at Pt didn't settle.", "At Pt1, Vzz = −5.82 along c and η = 0.", "The gradient at Pt2 didn't settle, since its Vzz of about +0.20 changes by 0.13 on a coarser mesh of k-points.", "At Pt3, Vzz = −5.46 at right angles to c and η = 0.54.", "By Löwdin's projections, Pt1's d orbitals hold 8.95 electrons, and dxy + dx²−y² − (dxz + dyz)/2 − dz² is +0.08, with z along the axis of Vzz; Pt3's d orbitals hold 8.98 electrons, and dxy + dx²−y² − (dxz + dyz)/2 − dz² is +0.07, with z along the axis of Vzz. These counts move charge from anions to cations, so they compare only between sites with like neighbours, and to about 0.03 electron. A positive imbalance makes Vzz more positive, but uneven p orbitals, which aren't counted, often outweigh it.", "Vzz at other sites: Cr +2.48, Ag +2.16.", "At another element's site that isn't called unsure, a coarser mesh of k-points may change the gradient by up to a quarter, or by 0.04 × 10²¹ V/m² where it is small."]}, "run_times": {"this_property": ["r²SCAN single point with electric field gradients, 2 runs (16 atoms, spin-polarised, 800 eV cutoff): 58 s (392 k-points) and 67 s (768 k-points) on 16 vCPUs (AMD EPYC).", "r²SCAN single point (16 atoms, 392 k-points, spin-polarised): 36 s on 16 vCPUs (AMD EPYC).", "Together these used 43 vCPU-minutes."]}}